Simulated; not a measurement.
{"formula": "Cu2O(SO4)", "space_group": "C2/m", "property": "relaxed structure and ground state", "method": {"name": "rVV10", "program": "VASP 6.6.1", "in_general": "The crystal is relaxed with density functional theory in VASP, a plane-wave PAW code, using rVV10, a nonlocal van der Waals functional, with spin. DFT starts from a learned potential's guess (PET-MAD or PET-OMat) where that lies near the starting structure, and from the starting structure too where the guess goes far. A few collinear magnetic orders are tried wherever a moment survives, and the relaxation keeps the starting symmetry unless such an order lowers it. All this is at 0 K, for perfectly ordered crystals, without zero-point energy, spin–orbit coupling or a Hubbard U. VASP gives the energies, forces and stresses, and our own optimiser moves the atoms and the cell, with the stress corrected for the finite cutoff."}, "values": {"volume_Å3_per_atom": 12.3, "density_g_per_cm3": 4.04, "formation_energy_eV_per_atom": -0.995, "band_gap_eV": 0.37, "least_direct_gap_eV": 0.43, "magnetic_order": "antiferromagnetic", "net_spin_moment_μB_per_formula_unit": 0.0, "largest_atomic_spin_moment_μB": 0.52}, "structure": {"cell": {"a": 9.421, "b": 6.407, "c": 7.691, "beta": 122.01}, "sites": [["Cu", "4e", 0.25, 0.25, 0], ["Cu", "4i", 0.0769, 0, 0.2235], ["S", "4i", 0.4056, 0, 0.6827], ["O", "4i", 0.1486, 0, 0.0173], ["O", "4i", 0.3048, 0, 0.4541], ["O", "4i", 0.3035, 0, 0.776], ["O", "8j", 0.018, 0.307, 0.7467]], "relaxed_in": "rVV10", "starting_structure": "a measured one from the Crystallography Open Database", "before_relaxation": {"space_group": "C2/m", "cell": {"a": 9.37, "b": 6.319, "c": 7.639, "beta": 122.34}, "sites": [["Cu", "4e", 0.25, 0.25, 0], ["Cu", "4i", 0.0721, 0, 0.2182], ["S", "4i", 0.3976, 0, 0.6843], ["O", "4i", 0.1514, 0, 0.0217], ["O", "4i", 0.2947, 0, 0.4593], ["O", "4i", 0.2962, 0, 0.7768], ["O", "8j", 0.0084, 0.3094, 0.7502]]}}, "measured": ["Measured at an unlisted temperature: a = 9.370 Å, b = 6.319 Å, c = 7.639 Å and β = 122.34° (Effenberger, Monatshefte für Chemie - Chemical Monthly, 1985; COD 9009694). The relaxed volume is 3.0% larger. In the measured cell, the relaxed fractional coordinates put every atom within 0.13 Å of its measured place."], "notes_on_the_results": {"notes": ["Relaxed Cu₂O(SO₄): space group C2/m, 16 atoms in the primitive cell, 12.30 Å³ per atom, 4.04 g/cm³", "Neighbours: Cu1 has 6 O (2 at 1.91, 2 at 2.05 and 2 at 2.59 Å) [CuO₆ octahedron, uneven bonds, angles 79 to 101°]. Cu2 has 5 O at 1.93 to 2.22 Å [distorted CuO₅ trigonal bipyramid]. S has 4 O (1 at 1.47, 1 at 1.49 and 2 at 1.53 Å). O1 has 4 Cu (2 at 1.91, 1 at 1.94 and 1 at 2.03 Å). O2 has 1 S at 1.49 Å and 1 Cu at 1.93 Å (S–O–Cu 142°). O3 has 1 S at 1.47 Å and 2 Cu at 2.59 Å. O4 has 1 S at 1.53 Å and 2 Cu at 2.05 and 2.22 Å. The shortest Cu–Cu distance is 2.94 Å.", "Formation energy: −0.995 eV per atom, from fcc Cu (space group Fm-3m), orthorhombic S₈ (space group Fddd) and O₂ molecules.", "Magnetism: antiferromagnetic, with no net moment. Spins are parallel out to 2.94 Å, and opposed in half of the Cu1–Cu2 pairs at 3.06 Å and in all of the Cu1–Cu1 pairs at 3.20 Å. The spins form (010) layers 1.6 Å apart, two up and two down. The moments within atomic spheres, whose radii are about 0.4 of each atom's shortest bond and so grow with it, are Cu1 ±0.46, Cu2 ±0.52, O1 ±0.21, O4 ±0.03 μB.", "This is the lowest state found from 15 collinear starts. On the structure relaxed from parallel spins, rougher runs with fewer k-points give the states these energies in meV per Cu, by the share of pairs that are opposed: this order (none of Cu2–Cu2 at 2.93 Å, half of Cu1–Cu2 at 3.07 Å, none of Cu1–Cu1 at 4.73 Å and all of Cu2–Cu2 at 4.92 Å), −5.7; none of Cu2–Cu2 at 2.93 Å, half of Cu1–Cu2 at 3.07 Å, none of Cu1–Cu1 at 4.73 Å and none of Cu2–Cu2 at 4.92 Å, −5.2; all of Cu2–Cu2 at 2.93 Å, half of Cu1–Cu2 at 3.07 Å, all of Cu1–Cu1 at 4.73 Å and none of Cu2–Cu2 at 4.92 Å, −1.4; none of Cu2–Cu2 at 2.93 Å, all of Cu1–Cu2 at 3.07 Å, none of Cu1–Cu1 at 4.73 Å and none of Cu2–Cu2 at 4.92 Å, 0. With each relaxed and with the full k-points, this state lies 9.0 meV per Cu below the state that parallel spins led to. Some spins of a parallel start turned over by themselves, so there is no relaxed parallel state to compare with. The list leaves out further states, from −0.4 up. In the list, the state at 0 is a metal.", "This order shifts atoms by up to 0.03 Å, which is averaged out in the structure above. Before that averaging, Cu1 has 6 O (4 at 1.90 to 2.06 and 2 at 2.57 to 2.61 Å).", "Band gap (rVV10): 0.37 eV, indirect. The least direct gap is 0.43 eV. That is in the zone of the magnetic cell, which is twice as large as the crystal's primitive cell and folds its bands."]}, "run_times": {"this_calculation": ["VASP, rVV10 single point, 21 runs: from 50 s (16 atoms, 64 k-points, light settings) to 11 min (32 atoms, 120 k-points, spin-polarised) on 32 vCPUs, summing to 71 min.", "The learned potential PET-OMat, finite-difference Hessian to precondition DFT's relaxation, 3 runs: from 8 s (16 atoms) to 13 s (32 atoms) on 4 vCPUs, summing to 32 s.", "VASP, rVV10 relaxation, 3 runs (spin-polarised): from 12 min (16 atoms, 120 k-points, 4 steps) to 32 min (16 atoms, 120 k-points, 5 steps) on 32 vCPUs (AMD EPYC), summing to 57 min.", "VASP, rVV10 single point with band energies (32 atoms, 120 k-points, bands at 181 k-points, spin-polarised): 26 min on 32 vCPUs (AMD EPYC).", "Together these used 82 vCPU-hours."]}}